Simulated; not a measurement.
{"formula": "C20H30N8O8", "space_group": "P-1", "property": "band gap under pressure", "method": {"name": "r²SCAN+rVV10, from cells of slightly less and more volume with the shape and atoms relaxed, at 0 K", "program": "dft", "known_error": "In our tests of r²SCAN on nine mostly stiff crystals without moments, the gap's dE/d ln V was on average 1.0 eV from the measured one and its dE/dP 7 meV per GPa, though a soft crystal's error per GPa can be many times that."}, "notes": ["Its molecules, chains or layers are only weakly bound to one another, so the modulus, and any slope per GPa, is rough.", "The remaining notes are on the crystal's structure and ground state.", "In a crystal of molecules, the gap in r²SCAN+rVV10 was typically 35 to 45% narrower than by G₀W₀ in our tests."], "values": {"gap_slope_with_pressure_meV_per_GPa": -210, "gap_slope_with_log_volume_eV": 2.18, "least_direct_gap_slope_with_log_volume_eV": 1.99, "hydrostatic_bulk_modulus_GPa": 10.4}, "structure": {"cell": {"a": 6.671, "b": 8.756, "c": 10.838, "alpha": 78.56, "beta": 91.17, "gamma": 72.53}, "sites": [["C", "2i", 0.0077, 0.4731, 0.3277], ["C", "2i", 0.0717, 0.5539, 0.9978], ["C", "2i", 0.0692, 0.1983, 0.4534], ["C", "2i", 0.1379, 0.1577, 0.059], ["C", "2i", 0.2437, 0.013, 0.0076], ["C", "2i", 0.2578, 0.5784, 0.5354], ["C", "2i", 0.2663, 0.0006, 0.8836], ["C", "2i", 0.3466, 0.8133, 0.2215], ["C", "2i", 0.3743, 0.8349, 0.887], ["C", "2i", 0.4166, 0.7499, 0.0123], ["H", "2i", -0.0166, 0.1207, 0.4249], ["H", "2i", 0.0563, 0.2963, 0.8762], ["H", "2i", 0.1016, 0.1677, 0.5561], ["H", "2i", 0.1241, 0.5783, 0.9032], ["H", "2i", 0.1624, 0.4162, 0.2955], ["H", "2i", 0.2098, 0.4903, 0.0649], ["H", "2i", 0.1869, 0.8396, 0.2511], ["H", "2i", 0.2172, 0.1764, 0.4092], ["H", "2i", 0.2131, 0.0974, 0.8002], ["H", "2i", 0.2357, 0.6191, 0.4328], ["H", "2i", 0.3192, 0.4452, 0.5608], ["H", "2i", 0.368, 0.6316, 0.573], ["H", "2i", 0.4277, 0.8831, 0.2645], ["H", "2i", 0.4308, 0.6827, 0.2493], ["H", "2i", 0.4934, 0.6221, 0.0535], ["O", "2i", 0.0929, 0.3799, 0.7124], ["O", "2i", 0.1397, 0.1544, 0.1734], ["O", "2i", 0.3992, 0.8568, 0.676], ["O", "2i", 0.5027, 0.6136, 0.7985], ["N", "2i", 0.0559, 0.6307, 0.5871], ["N", "2i", 0.0356, 0.2919, 0.9699], ["N", "2i", 0.3383, 0.8587, 0.0843], ["N", "2i", 0.4282, 0.7653, 0.7813]], "relaxed_in": "r²SCAN+rVV10", "starting_structure": "a measured one from the Crystallography Open Database"}, "ground_state": {"method": "r²SCAN+rVV10", "program": "dft", "energy_above_hull_meV_per_atom": 277, "band_gap_eV": 2.24, "magnetic_order": "none"}, "notes_on_the_results": {"notes": ["With 2% less and more volume (steps of 0.02 in ln V), and the shape and atoms relaxed, the pressure changes by +0.22 and −0.19 GPa, which is a bulk modulus of 10.4 GPa. Each 1% of volume changes a by 0.55%, b by 0.00% and c by 0.40%, and the angles too.", "The r²SCAN+rVV10 gap changes by −45 meV when squeezed and by +43 meV when stretched, so dE/d ln V is 2.18 eV and dE/dP is −209.8 meV per GPa.", "The least direct gap changes by −40 meV when squeezed and by +39 meV when stretched, so its dE/d ln V is 1.99 eV and its dE/dP is −191.4 meV per GPa.", "The remaining notes are on the crystal's structure and ground state.", "Its volume ends 7% smaller than in the measured structure from which it began. The calculation leaves out thermal and zero-point expansion."]}, "run_times": {"this_property": ["r²SCAN+rVV10 relaxation in a fixed cell, 11 runs (66 atoms, 72 k-points): from 38 s (1 step) to 3.0 min (10 steps) on 16 vCPUs, summing to 20 min.", "r²SCAN+rVV10 single point with band energies, 3 runs (66 atoms, 24 k-points): from 22 s to 32 s (both of those: bands at 39 k-points) on 16 vCPUs (Intel Xeon), summing to 85 s.", "Together these used 5.8 vCPU-hours."]}}